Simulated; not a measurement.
{"formula": "Cs3Cr2Cl9", "space_group": "P6_3/mmc", "property": "magnetic ground state among collinear orders", "method": {"name": "r²SCAN+U+rVV10 (U = 1 eV on Cr)", "program": "dft", "known_error": "On oxides and halides with a U in our tests, it told rightly whether a magnet has a net moment or is an antiferromagnet in 158 of 184, missed measured ordered moments by 0.3 μB on average, and gave an order to 10 of 11 that really have none. Its competing phases and elements may have used one too. Put on one zero, their energies agreed within 0.13 meV per atom in nine of ten, but about one magnetic run in fifty ended in another state."}, "notes": ["The moments are spins alone, and a site's is that within a sphere whose radius is about 0.4 of its atom's shortest bond.", "In our tests on five chlorides and bromides, the gap in r²SCAN with a U was up to 1.5 eV too narrow."], "caution": "Some of these results are doubtful; see the notes after them.", "values": {"magnetic_order": "antiferromagnetic", "kind_of_order_is_decided_in_this_method": true, "net_moment_μB_per_formula_unit": 0.0, "site_moments_μB": {"Cr": [2.68, -2.68]}, "list_of_orders": [{"order": "the ground state's order (spins opposed in all of the Cr–Cr pairs at 3.18 Å and 2/3 at 7.04 Å)", "energy_meV_per_magnetic_atom": -1.8}, {"order": "spins opposed in all of the Cr–Cr pairs at 3.18 Å and 1/3 at 7.04 Å", "energy_meV_per_magnetic_atom": -1.6}, {"order": "spins opposed in all of the Cr–Cr pairs at 3.18 Å and all at 7.04 Å", "energy_meV_per_magnetic_atom": -1.5}, {"order": "spins opposed in none of the Cr–Cr pairs at 3.18 Å and 2/3 at 7.04 Å", "energy_meV_per_magnetic_atom": -0.9}, {"order": "parallel spins", "energy_meV_per_magnetic_atom": 0}]}, "structure": {"cell": {"a": 7.155, "c": 17.73}, "sites": [["Cs", "2b", 0, 0, 0.25], ["Cs", "4f", "1/3", "2/3", 0.0771], ["Cr", "4f", "1/3", "2/3", 0.661], ["Cl", "6h", 0.5159, 0.0318, 0.25], ["Cl", "12k", 0.1776, 0.3552, 0.5914]], "relaxed_in": "r²SCAN+U+rVV10 (U = 1 eV on Cr)", "starting_structure": "a measured one from the Crystallography Open Database"}, "ground_state": {"method": "r²SCAN+U+rVV10", "program": "dft", "energy_above_hull_meV_per_atom": 0}, "notes_on_the_results": {"notes": ["By their coarse meshes of k-points, the list's energies can be several meV off.", "Spins are opposed in all of the Cr–Cr pairs at 3.15 Å. The spins form alternating (102) layers, 1.6 to 1.8 Å apart.", "This is the lowest state found from ten collinear starts. The list's distances and energies, per Cr, are from rougher runs with fewer k-points, on the structure relaxed from parallel spins. With the two compared states relaxed and with the full k-points, this state lies 2.4 meV per Cr below parallel spins. The list leaves out further states, from −0.9 up."]}}